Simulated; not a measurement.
{"formula": "Rb2PaCl6", "space_group": "P-3m1", "property": "effective masses", "method": {"name": "r²SCAN+rVV10 without spin–orbit coupling or phonons, as the bare bands' conductivity masses, averaged over each edge's carriers at 300 K", "program": "The DFT code and BoltzTraP2 26.3.1"}, "notes": ["A carrier's mass is the harmonic mean over directions.", "The distance to the next band is the least at one k-point, among the states within 0.1 eV of the edge.", "A density-of-states mass is that of one band with both spins which would hold as many carriers.", "The moments are held in their order, which a real crystal may have lost at 300 K. Another order, even of nearly the same energy, can halve or double a heavy mass.", "Values are capped at 50 mₑ. A heavier mass is only rough, and the interpolation's noise can make it far too light.", "In reality an actinide's 5f bands are much changed by spin–orbit coupling and by correlation, which are left out, so the figures for any edge that is made of them are only a rough guide.", "The remaining notes are on the crystal's structure and ground state.", "Few compounds of Pa have been made, so a missing competing phase is likelier than usual.", "A partly filled 5f shell has several states in r²SCAN, and a calculation can end in one that is up to 0.1 eV per atom above the lowest, with another gap and another ranking of the magnetic orders.", "r²SCAN puts the filled 5f levels of protactinium too high and the empty ones too low, so the real gap may be much wider than r²SCAN's, as it was by 1.5 to 2 eV in our tests of three dioxides.", "With spin–orbit coupling a gap in r²SCAN+rVV10 is usually too narrow, so it needn't be nearer the real one than the gap without.", "r²SCAN+rVV10 can choose the wrong magnetic order, or give one to a crystal that really has none."], "caution": "Some of these results are doubtful; see the notes after them.", "structure": {"cell": {"a": 7.344, "c": 5.799}, "sites": [["Rb", "2d", "1/3", "2/3", 0.2591], ["Pa", "1a", 0, 0, 0], ["Cl", "6i", 0.1737, 0.8263, 0.7512]], "relaxed_in": "r²SCAN+rVV10", "starting_structure": "a calculated one, made by putting other elements into a structure from the Materials Project or the Crystallography Open Database and relaxing it with the learned potential PET-OMat"}, "values": {"electron_mass_mₑ": 8.6, "electron_masses_by_direction_mₑ": {"in the ab plane": 5.8, "along c": "over 50"}, "electron_density_of_states_mass_mₑ": 11, "effective_density_of_conduction_states_at_300_K_per_cm3": 9.3e+20, "conduction_bottom_at": "M", "distance_to_the_next_conduction_band_of_its_spin_eV": 0.0, "distance_to_the_conduction_bottom_of_the_other_spin_eV": 0.4, "hole_mass_mₑ": "over 50", "hole_masses_by_direction_mₑ": {"in the ab plane": "over 50", "along c": "over 50"}, "hole_density_of_states_mass_mₑ": 19, "effective_density_of_valence_states_at_300_K_per_cm3": 2e+21, "valence_top_at": "K", "distance_to_the_next_valence_band_of_its_spin_eV": "over 3", "distance_to_the_valence_top_of_the_other_spin_eV": "over 3"}, "ground_state": {"method": "r²SCAN+rVV10", "program": "dft", "energy_above_hull_meV_per_atom": 0, "magnetic_order": "ferromagnetic", "kind_of_order_is_decided_in_this_method": false}, "notes_on_the_results": {"notes": ["Electrons, whose edge lies at M: 5.83 mₑ in the ab plane and 240 along c, with a harmonic mean of 8.64. Their density-of-states mass, that of one band with both spins which would hold as many carriers as all their valleys do, is 11.1 mₑ. At the edge's own wavevector, the next band of its spin lies 0.15 eV higher. Among the states within 0.1 eV of the edge, that vertical distance falls to zero. The other spin's edge lies about 0.40 eV higher.", "The valence band comes within 0.02 eV of its top at M too.", "Holes, whose edge lies at K: 1200 mₑ in the ab plane and 64 along c, with a harmonic mean of 170. Their band comes within 0.02 eV of that edge at M, where the gap counts as direct. Their density-of-states mass, that of one band with both spins which would hold as many carriers as all their valleys do, is 18.8 mₑ. At the edge's own wavevector, the next band of its spin lies 3.13 eV lower. Among the states within 0.1 eV of the edge, that vertical distance falls to about 3.03 eV. The other spin's edge lies about 3.05 eV lower.", "The gap of these bands, 1.27 eV, is well under HSE06's, 3.38, so their edges may be other states than the real ones, or have other shapes.", "The remaining notes are on the crystal's structure and ground state.", "The ground state's moments on protactinium are the spins alone, without the orbital moments that spin–orbit coupling brings. The real moments on protactinium, and their order, may be quite different, or they may vanish.", "The magnetic order is undecided, since the lowest states are too close to rank with confidence.", "The gap depends on the order: in r²SCAN+rVV10 and on the same k-points, another state, with opposed spins and no net moment, has a gap that is 0.05 eV wider."], "on_the_method": {"known_error": "We have no test on magnets or on bands as narrow as its electrons' and holes', whose masses depend strongly on the functional, and whose real carriers often hop as small polarons."}}, "run_times": {"this_property": ["r²SCAN+rVV10 single point with band energies, 6 runs (9 atoms, 288 k-points, spin-polarised): from 7 s (bands at 1 k-point) to 40 s (bands at 320 k-points) on 16 vCPUs, summing to 1.9 min.", "BoltzTraP2, band interpolation and Boltzmann transport (9 atoms, 10 bands, 203 irreducible k-points): 5 s on 4 vCPUs (AMD EPYC).", "Together these used 31 vCPU-minutes."]}}